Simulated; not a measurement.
{"formula": "Fe3Ga", "space_group": "Pm-3n", "property": "plasma frequency and Fermi velocity", "method": {"name": "r²SCAN", "program": "The DFT code and BoltzTraP2 26.3.1", "known_error": "In our tests on 28 metals, its plasma frequencies missed the measured ones by 13% in the median and were mostly too high, most of all in the magnets Fe and FeSn, at 1.7 and 2.6 times the measured."}, "notes": ["BoltzTraP2 interpolated the bands from 85 irreducible k-points. The sums over the Fermi surface are at 300 K, without spin–orbit coupling. The plasma frequency is Drude's, unscreened. All electrons are taken to have one mean free path λ, which isn't calculated. Correlations that make electrons heavier are left out.", "These are the figures of the magnetic order that is given, and can change much with that order.", "The remaining notes are on the crystal's structure and ground state.", "r²SCAN puts the magnetic metals Cr, Fe and Co too low in energy beside many of their compounds, so one that has been made can seem unstable, most of all where that element is among its competing phases.", "r²SCAN can give a metal moments that are too large, or that the real one lacks, and can choose the wrong order."], "values": {"plasma_frequency_eV": 6.27, "rms_fermi_velocity_1e5_m_per_s": 5.89, "resistivity_times_mean_free_path_1e-16_ohm_m2": 9.02, "spin_polarisation_of_current_percent": 73}, "structure": {"cell": {"a": 4.62}, "sites": [["Fe", "6c", 0.25, 0, 0.5], ["Ga", "2a", 0, 0, 0]], "relaxed_in": "r²SCAN", "starting_structure": "a calculated one from the Alexandria database"}, "ground_state": {"method": "r²SCAN", "program": "dft", "energy_above_hull_meV_per_atom": 72, "magnetic_order": "ferromagnetic"}, "notes_on_the_results": {"notes": ["The mean plasma frequency is 5.83 eV for the majority spin and 2.29 eV for the minority spin, which add in squares. In these sums the two spins have 0.19 and 0.35 states per eV and atom, with root-mean-square velocities of 9.27 and 2.67 × 10⁵ m/s. With one relaxation time, the current's spin polarisation is 73%, in favour of the majority spin.", "The remaining notes are on the crystal's structure and ground state.", "The crystal lies 72 meV per atom above another structure of this formula, a measured one (COD 1525358) in space group Pm-3m."]}, "run_times": {"this_property": ["r²SCAN single point with band energies, 2 runs (8 atoms, 864 k-points, spin-polarised): 12 s (bands at 40 k-points) and 15 s (bands at 85 k-points) on 4 vCPUs (AMD EPYC).", "r²SCAN single point with band energies (8 atoms, 864 k-points, bands at 320 k-points, spin-polarised): 19 s on 16 vCPUs (Intel Xeon).", "BoltzTraP2, band interpolation and Boltzmann transport, 2 runs (8 atoms, 17 bands): 27 s (85 irreducible k-points) and 28 s (40 irreducible k-points) on 4 vCPUs (AMD EPYC).", "Together these used 11 vCPU-minutes."]}}